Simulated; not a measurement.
{"series": "The 180° wall on (110), in PbTiO₃, a bulk crystal with a and b held at SrTiO₃'s measured lattice constant (doi:10.1007/s002690000103) and c relaxed, as in an epitaxial film, with a defect at (0, 0, 0) of the non-polar parent's cell, in a supercell of 220 sites", "what_changes": "the defect", "about": "These values are gathered from the members' own records, and the series may have further members that aren't given here. A pair of members is compared in the methods that have both. The methods disagree on it if two put it in opposite orders, each by more than any stated margin, and it's otherwise too close to tell if one is within that margin. Signs are counted likewise. A percentage is null where the mean size is within the margin. Agreement between methods doesn't show that they're right.", "quantities": [{"quantity": "the defect's binding energy to the wall, in eV", "methods_and_checks": ["Plane-wave PAW DFT at 0 K in the DFT code. The structures are r²SCAN+rVV10's, and the other methods are single points on those. No measured binding energy was found. In cells of 1.5 to 2.25 times the area, those of 54 cases in wurtzites changed on average by 7% of their mean size (one more took another form), three in PbTiO₃ by 27% and nine in HfO₂ by 23%."], "members": [{"member": "Sr in place of Pb, neutral", "r²SCAN+rVV10": 0.096, "r²SCAN": 0.096, "PBEsol": 0.077, "LDA": 0.083, "HSE06": 0.102}, {"member": "a vacancy of Pb, with a charge of −2", "r²SCAN+rVV10": 0.108, "r²SCAN": 0.109, "PBEsol": 0.1, "LDA": 0.111, "HSE06": 0.117}], "agreement": {"margin": 0.02, "all methods": {"on_each_member's_sign": {"agree": 2, "disagree": 0}, "on_each_pair's_order": {"agree": 0, "disagree": 0, "too_close_to_tell": 1}}, "r²SCAN against r²SCAN+rVV10": {"on_each_member's_sign": {"agree": 2, "disagree": 0}, "on_each_pair's_order": {"agree": 0, "disagree": 0, "too_close_to_tell": 1}, "mean_difference": 0.0005, "mean_absolute_difference_as_percent_of_the_mean_size": 0.5, "mean_absolute_difference_in_changes_between_members_as_percent_of_their_mean_size": null}, "PBEsol against r²SCAN+rVV10": {"on_each_member's_sign": {"agree": 2, "disagree": 0}, "on_each_pair's_order": {"agree": 0, "disagree": 0, "too_close_to_tell": 1}, "mean_difference": -0.0135, "mean_absolute_difference_as_percent_of_the_mean_size": 13.2, "mean_absolute_difference_in_changes_between_members_as_percent_of_their_mean_size": null}, "LDA against r²SCAN+rVV10": {"on_each_member's_sign": {"agree": 2, "disagree": 0}, "on_each_pair's_order": {"agree": 0, "disagree": 0, "too_close_to_tell": 1}, "mean_difference": -0.005, "mean_absolute_difference_as_percent_of_the_mean_size": 7.8, "mean_absolute_difference_in_changes_between_members_as_percent_of_their_mean_size": null}, "HSE06 against r²SCAN+rVV10": {"on_each_member's_sign": {"agree": 2, "disagree": 0}, "on_each_pair's_order": {"agree": 0, "disagree": 0, "too_close_to_tell": 1}, "mean_difference": 0.0075, "mean_absolute_difference_as_percent_of_the_mean_size": 7.4, "mean_absolute_difference_in_changes_between_members_as_percent_of_their_mean_size": null}}}, {"quantity": "the barrier of the step through the defect, as the mean of its two directions, less the clean wall's, in eV", "methods_and_checks": ["Plane-wave PAW DFT at 0 K in the DFT code. The structures are r²SCAN+rVV10's, and the other methods are single points on those. These barriers are for a periodic cell, and none has been checked against a measurement. In AlN eight defects' effects on one changed by 100% of their mean size, on average, in a cell of twice the area."], "members": [{"member": "Sr in place of Pb, neutral", "r²SCAN+rVV10": -0.045, "r²SCAN": -0.048, "PBEsol": -0.046, "LDA": -0.063, "HSE06": -0.058}, {"member": "a vacancy of Pb, with a charge of −2", "r²SCAN+rVV10": -0.079, "r²SCAN": -0.084, "PBEsol": -0.08, "LDA": -0.111, "HSE06": -0.106}], "agreement": {"margin": 0.02, "all methods": {"on_each_member's_sign": {"agree": 2, "disagree": 0}, "on_each_pair's_order": {"agree": 1, "disagree": 0}}, "r²SCAN against r²SCAN+rVV10": {"on_each_member's_sign": {"agree": 2, "disagree": 0}, "on_each_pair's_order": {"agree": 1, "disagree": 0}, "mean_difference": -0.004, "mean_absolute_difference_as_percent_of_the_mean_size": 6.5, "mean_absolute_difference_in_changes_between_members_as_percent_of_their_mean_size": 5.9}, "PBEsol against r²SCAN+rVV10": {"on_each_member's_sign": {"agree": 2, "disagree": 0}, "on_each_pair's_order": {"agree": 1, "disagree": 0}, "mean_difference": -0.001, "mean_absolute_difference_as_percent_of_the_mean_size": 1.6, "mean_absolute_difference_in_changes_between_members_as_percent_of_their_mean_size": 0.0}, "LDA against r²SCAN+rVV10": {"on_each_member's_sign": {"agree": 2, "disagree": 0}, "on_each_pair's_order": {"agree": 1, "disagree": 0}, "mean_difference": -0.025, "mean_absolute_difference_as_percent_of_the_mean_size": 40.3, "mean_absolute_difference_in_changes_between_members_as_percent_of_their_mean_size": 41.2}, "HSE06 against r²SCAN+rVV10": {"on_each_member's_sign": {"agree": 2, "disagree": 0}, "on_each_pair's_order": {"agree": 1, "disagree": 0}, "mean_difference": -0.02, "mean_absolute_difference_as_percent_of_the_mean_size": 32.3, "mean_absolute_difference_in_changes_between_members_as_percent_of_their_mean_size": 41.2}}}, {"quantity": "the highest climb to pass the defect, in the harder direction, less the clean wall's barrier, in eV", "methods_and_checks": ["Plane-wave PAW DFT at 0 K in the DFT code. The structures are r²SCAN+rVV10's, and the other methods are single points on those. These barriers are for a periodic cell, and none has been checked against a measurement. In AlN eight defects' effects on one changed by 100% of their mean size, on average, in a cell of twice the area."], "members": [{"member": "Sr in place of Pb, neutral", "r²SCAN+rVV10": 0.096, "r²SCAN": 0.096, "PBEsol": 0.077, "LDA": 0.084, "HSE06": 0.102}, {"member": "a vacancy of Pb, with a charge of −2", "r²SCAN+rVV10": 0.109, "r²SCAN": 0.109, "PBEsol": 0.1, "LDA": 0.111, "HSE06": 0.118}], "agreement": {"margin": 0.02, "all methods": {"on_each_member's_sign": {"agree": 2, "disagree": 0}, "on_each_pair's_order": {"agree": 0, "disagree": 0, "too_close_to_tell": 1}}, "r²SCAN against r²SCAN+rVV10": {"on_each_member's_sign": {"agree": 2, "disagree": 0}, "on_each_pair's_order": {"agree": 0, "disagree": 0, "too_close_to_tell": 1}, "mean_difference": 0.0, "mean_absolute_difference_as_percent_of_the_mean_size": 0.0, "mean_absolute_difference_in_changes_between_members_as_percent_of_their_mean_size": null}, "PBEsol against r²SCAN+rVV10": {"on_each_member's_sign": {"agree": 2, "disagree": 0}, "on_each_pair's_order": {"agree": 0, "disagree": 0, "too_close_to_tell": 1}, "mean_difference": -0.014, "mean_absolute_difference_as_percent_of_the_mean_size": 13.7, "mean_absolute_difference_in_changes_between_members_as_percent_of_their_mean_size": null}, "LDA against r²SCAN+rVV10": {"on_each_member's_sign": {"agree": 2, "disagree": 0}, "on_each_pair's_order": {"agree": 0, "disagree": 0, "too_close_to_tell": 1}, "mean_difference": -0.005, "mean_absolute_difference_as_percent_of_the_mean_size": 6.8, "mean_absolute_difference_in_changes_between_members_as_percent_of_their_mean_size": null}, "HSE06 against r²SCAN+rVV10": {"on_each_member's_sign": {"agree": 2, "disagree": 0}, "on_each_pair's_order": {"agree": 0, "disagree": 0, "too_close_to_tell": 1}, "mean_difference": 0.0075, "mean_absolute_difference_as_percent_of_the_mean_size": 7.3, "mean_absolute_difference_in_changes_between_members_as_percent_of_their_mean_size": null}}}]}